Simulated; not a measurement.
{"formula": "ScNi4Au", "space_group": "F-43m", "property": "electron–phonon coupling and superconductivity", "method": {"name": "An attempt at harmonic phonons and their coupling to the electrons by linear response in r²SCAN, without spin–orbit coupling, and then at the isotropic Eliashberg equations, with an assumed μ* of 0.13, the conventional value (arXiv:cond-mat/9604124), which we take at the phonons' root mean square energy", "program": "dft", "known_error": "In our tests on 39 superconductors it gave 0.3 to 5.5 times the measured transition temperature, and typically 1.3 times, on 20 its λ was typically 1.5 times the value inferred from experiment, and a few metals that hardly superconduct, or don't, got transitions of up to 12 K."}, "notes": ["Spin–orbit coupling is left out, which may matter with Au."], "caution": "Some of these results are doubtful; see the notes after them.", "structure": {"cell": {"a": 6.765}, "sites": [["Sc", "4a", 0, 0, 0], ["Ni", "16e", 0.6245, 0.6245, 0.6245], ["Au", "4c", 0.25, 0.25, 0.25]], "relaxed_in": "r²SCAN", "starting_structure": "a calculated one from the Materials Project"}, "values": {"electron_phonon_coupling_lambda": null, "superconducting_temperature_K": null}, "ground_state": {"method": "r²SCAN", "program": "dft", "energy_above_hull_meV_per_atom": 0, "magnetic_order": "ferromagnetic", "kind_of_order_is_decided_in_this_method": false}, "notes_on_the_results": {"notes": ["No value is given. The ground state has moments, which a run in PBEsol didn't keep, and this calculation is of the crystal without them.", "The run's numbers follow all the same. They may be far off.", "The DFT code relaxed the crystal again in r²SCAN, where its volume is 0.5% smaller. Linear response gave its harmonic phonons and their coupling to the electrons, on a mesh that stands for a supercell 12 Å wide. The electrons' smearing of 0.4 eV, with which the phonons were calculated, can hide a weak charge-density wave. For the sums over the Fermi surface, the phonons and their coupling were interpolated onto a much denser mesh.", "Coupling: λ = 0.17, with 0.70 states per eV per atom at r²SCAN's Fermi level. The density of states is averaged over much less than 0.1 eV, and a mean over that range differs from it. The phonons that couple have a logarithmic mean of 19.4 meV and a root mean square of 22.0 meV, so λ⟨ω²⟩ = 82 meV². That product goes inversely as the mass of the atoms that move, so it weighs light atoms most, and compares the strength of scattering only between crystals of like masses. The highest phonon is 44.4 meV.", "Phonons under 19.2 meV give half of λ. By wavevector, the 45% of the zone that couples most strongly gives half. The three lowest of the 18 branches give 10%. By the atoms that move, Sc gives 0.02, Ni gives 0.13 and Au gives 0.02.", "Transition: the isotropic Eliashberg equations give none down to 0.1 K with an assumed repulsion of μ* = 0.13, or even 0.10.", "The coupling makes the electrons 1 + λ = 1.17 times as heavy, and with that their heat capacity over the temperature is γ = 11.56 mJ/(mol K²) per formula unit. The bands alone give a plasma energy of E = 4.3 eV and a Fermi speed of v = 0.36 × 10⁶ m/s, in the mean over directions. With no isotropic transition, no gap, penetration depth or coherence length is given.", "With an eighth of the points on the mesh for the Fermi surface, λ comes out within 1%. The full mesh's density of states is within 3% of the converged one. The phonons' own mesh wasn't refined. At q = (0.5, 0.5, 0.5) in the reciprocal axes of the cell that is given, where a distortion would double the primitive cell, the phonons are merely interpolated, so an instability there could be missed.", "The remaining notes are on the crystal's structure and ground state.", "The magnetic order is undecided, since the lowest states are too close to rank with confidence. DFT often gives a metal weak moments that the real one lacks, so this one's may not be real."]}, "run_times": {"this_property": ["r²SCAN single point, 2 runs (6 atoms): 8 s (5×5×5 k-mesh) and 9 s (11×11×11 k-mesh) on 4 vCPUs (AMD EPYC).", "r²SCAN relaxation (6 atoms, 8×8×8 k-mesh, 4 steps): 14 s on 4 vCPUs (AMD EPYC).", "r²SCAN DFPT electron–phonon coupling with its ground state, Boltzmann resistivity and Eliashberg equations (6 atoms, 432 k-points, 16-point q-mesh, 16,000-point fine k- and q-mesh): 39 min on 16 vCPUs (AMD EPYC).", "Together these used 10 vCPU-hours."]}}